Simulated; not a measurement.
{"formula": "Mg3Si2O5(OH)4", "space_group": "P31m", "property": "effective masses", "method": {"name": "r²SCAN+rVV10 without spin–orbit coupling or phonons, as the bare bands' conductivity masses, averaged over each edge's carriers at 300 K", "program": "The DFT code and BoltzTraP2 26.3.1", "known_error": "We have no test on bands as narrow as its holes', whose masses depend strongly on the functional, and whose real carriers often hop as small polarons, while in our tests the electrons' masses of 12 semiconductors were 8% off HSE06's."}, "notes": ["A carrier's mass is the harmonic mean over directions.", "The distance to the next band is the least at one k-point, among the states within 0.1 eV of the edge.", "Values are capped at 50 mₑ. A heavier mass is only rough, and the interpolation's noise can make it far too light.", "The remaining notes are on the crystal's structure and ground state.", "The gap in r²SCAN+rVV10 is typically 20 to 30% too narrow, by our tests."], "values": {"electron_mass_mₑ": 0.52, "electron_masses_by_direction_mₑ": {"in the ab plane": 0.49, "along c": 0.6}, "electron_density_of_states_mass_mₑ": 0.51, "effective_density_of_conduction_states_at_300_K_per_cm3": 9.3e+18, "conduction_bottom_at": "Γ", "distance_to_the_next_conduction_band_eV": 2.82, "hole_mass_mₑ": 4.2, "hole_masses_by_direction_mₑ": {"in the ab plane": 2.8, "along c": "over 50"}, "hole_density_of_states_mass_mₑ": 10, "effective_density_of_valence_states_at_300_K_per_cm3": 8e+20, "valence_top_at": "A", "distance_to_the_next_valence_band_eV": 0.0}, "structure": {"cell": {"a": 5.302, "c": 7.216}, "sites": [["Mg", "3c", 0.3316, 0, 0], ["H", "1a", 0, 0, 0.2891], ["H", "3c", 0.6527, 0, 0.7329], ["Si", "2b", "1/3", "2/3", 0.3837], ["O", "1a", 0, 0, 0.1562], ["O", "2b", "1/3", "2/3", 0.1629], ["O", "3c", 0.5076, 0, 0.4675], ["O", "3c", 0.6656, 0, 0.8657]], "relaxed_in": "r²SCAN+rVV10", "starting_structure": "a measured one from the Crystallography Open Database"}, "ground_state": {"method": "r²SCAN+rVV10", "program": "dft", "energy_above_hull_meV_per_atom": 0, "magnetic_order": "none"}, "notes_on_the_results": {"notes": ["The valence band comes within 0.02 eV of its top at Γ too.", "Holes, whose edge lies at A: 2.83 mₑ in the ab plane and 2300 along c, with a harmonic mean of 4.24. Their band comes within 0.02 eV of that edge at Γ, where the gap counts as direct. Their density-of-states mass, with all bands and valleys, is 10.1 mₑ. Two bands meet at the edge."]}, "run_times": {"this_property": ["r²SCAN+rVV10 single point with band energies, 5 runs (18 atoms, 81 k-points): from 8 s (bands at 50 k-points) to 20 s (bands at 320 k-points) on 16 vCPUs (AMD EPYC), summing to 71 s.", "r²SCAN+rVV10 single point with band energies (18 atoms, 81 k-points, bands at 1 k-point): 8 s on 4 vCPUs (AMD EPYC).", "BoltzTraP2, band interpolation and Boltzmann transport (18 atoms, 4 bands, 312 irreducible k-points): 6 s on 4 vCPUs (Intel Xeon).", "Together these used 20 vCPU-minutes."]}}